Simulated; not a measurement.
{"pair": "Ag–Pb", "atomic_numbers": [47, 82], "series": ["Short-range repulsion between Ag and another atom", "Short-range repulsion between Pb and another atom"], "about": "The energy of two neutral atoms as they're pushed together, over that of the separate atoms in the same method. It sets how an ion scatters and slows in plasma etching, sputtering and implantation. Each value is that of the lowest electronic state found with the nuclei at rest. A real collision can be too fast to stay in that state, and can eject electrons, and in a solid the neighbours change the last few eV.", "method": "All-electron calculations in PySCF, spin-unrestricted, with scalar relativity (spin-free X2C), Gaussian nuclei, density fitting and no spin–orbit coupling. The basis is Dyall's uncontracted all-electron triple-zeta one, to which we added even-tempered diffuse functions, and d and f functions in its gaps. It has no counterpoise correction. Of the functionals, r²SCAN is the main one, and only ωB97M-V has a term for dispersion.", "search": "At each distance r²SCAN searched the spins and the numbers of filled σ, π, δ and φ orbitals, in the like double-zeta basis, with real orbitals and the symmetry C2v. It moved one electron at a time, tried the neighbouring distances' configurations and orbitals, and tried opposite spins on the two atoms. The other methods ranked up to twelve of its configurations within 2 eV of its lowest, in that basis. Its own lowest few and each of theirs were then run in the triple-zeta basis, where each method gives its lowest. They all start from r²SCAN's orbitals, so they can miss a state that it puts higher or lacks, as where Hartree–Fock would part the two spins further, or slide into another of the same symmetry. No solution's stability was tested, so one may be a saddle point, and too high. For each free atom, up to eight within 2 eV were run in every method. A d-block atom was also run from every high-spin filling of its s and d orbitals, and of their hybrids. Under about 100 eV, Hartree–Fock then made a like search of its own for the pair, and gives the lower of its two results. MP2 and CCSD(T) weren't run on that search's states.", "correlated_methods": "CCSD(T) is unrestricted MP2 in the triple-zeta basis, plus the difference between CCSD(T) and MP2 in the double-zeta one, without its highest empty orbitals. For the pair it's the lowest over the configurations that are lowest in r²SCAN, ωB97M-V or MP2. A run with an amplitude over 0.6 has broken down, and isn't counted, for the pair or for an atom. CCSD(T) also needs the same Hartree–Fock determinant in both bases. So under 100 eV it isn't given where a jump in the difference between their MP2 correlation energies suggests otherwise, as at about 0.2% of points. MP2 and CCSD(T) correlate the outer 25 of the 129 electrons, and are given only at distances where a gap still lies between those and the rest. In MP2 tests of four heavy pairs that freeze shallow shells, that raised the repulsion by up to 4% at 20 to 110 eV, and by up to 16% at a few eV.", "formulas": "ZBL, Kr–C and Molière aren't calculations of this pair. They're the general screened Coulomb formulas that simulators of sputtering and implantation use, with the last two on Firsov's screening length, as in SDTrimSP's manual (Mutzke et al., report IPP 2019-02).", "numerical_checks": "A sample of 89 pairs was searched again, about twice as widely. Atoms with open d shells are the hardest to search, and there is one such atom in 39 of those pairs, and two in 14. Of the sample's 1845 distances, the second search was over 0.05 eV lower at 5 (at worst by 0.08 eV, for Mg–La at 2.2 Å, or 4% of its energy of 2.11 eV), and the first at 4 (at worst by 0.12 eV, for Br–Zr at 2 Å, or 7.1% of its energy of -1.67 eV). At 24 test geometries of 12 pairs, a much finer grid, exact integrals on the same density, and dropping fewer nearly dependent functions each moved r²SCAN's repulsion by at most 0.004 eV, and at most 0.7%.", "lab_check": "This sort of pair hasn't been checked against measurements, which we have only for pairs of noble gases. Pairs of noble gases missed our check against 26 curves of 14 pairs, which were fitted to the scattering of fast beams between 1954 and 1974, and mostly come from one review (Leonas, Sov. Phys. Usp. 15, 266 (1973)). At the middles of those curves, from 0.4 to 78 eV, r²SCAN's closest approach is off by a mean 5.4% (the mark was 5%, the signed mean is +3.7% and the worst 13%), CCSD(T)'s by 5.4% and the ZBL formula's by 9.7%. In its changes between pairs, of a mean 0.61 Å, r²SCAN is off by 21% (the mark was a third), with the right sign in 219 of the 222 over 0.1 Å.", "doubts": ["All the methods lack spin–orbit coupling, which is strong in Pb. In rough tests of six pairs with W, Pt, Pb or Bi (smeared r²SCAN without spin, in the double-zeta basis), it raised the repulsion by 8 to 48% at 2 to 5 eV, and moved it by up to 5% near 35 eV, and by at most 0.6% over 200 eV. So the last few eV are probably too low, and the free atom's spin needn't be the real one's."], "free_atoms_in_r²SCAN": {"Ag": {"spin": 1, "highest_filled_level_eV": -4.94}, "Pb": {"spin": 2, "highest_filled_level_eV": -4.2}}, "energies_eV": [{"distance_Å": 0.4, "r²SCAN": 8495.3, "LDA": 8472.4, "PBE0": 8489.3, "ωB97M-V": 8494.4, "Hartree–Fock": 8506.1, "ZBL": 9243.6, "Kr–C": 8013.1, "Molière": 9723.6}, {"distance_Å": 0.45, "r²SCAN": 5939.8, "LDA": 5921.1, "PBE0": 5935.5, "ωB97M-V": 5939.6, "Hartree–Fock": 5950.1, "ZBL": 6509.1, "Kr–C": 5568.9, "Molière": 7019.9}, {"distance_Å": 0.5, "r²SCAN": 4295.9, "LDA": 4279.7, "PBE0": 4292.7, "ωB97M-V": 4296.3, "Hartree–Fock": 4307.1, "ZBL": 4689.0, "Kr–C": 3958.5, "Molière": 5144.0}, {"distance_Å": 0.6, "r²SCAN": 2411.5, "LDA": 2399.0, "PBE0": 2409.3, "ωB97M-V": 2412.1, "Hartree–Fock": 2421.7, "ZBL": 2565.2, "Kr–C": 2109.4, "Molière": 2851.7}, {"distance_Å": 0.7, "r²SCAN": 1398.4, "LDA": 1388.2, "PBE0": 1396.8, "ωB97M-V": 1399.2, "Hartree–Fock": 1407.9, "ZBL": 1479.6, "Kr–C": 1185.3, "Molière": 1628.9}, {"distance_Å": 0.8, "r²SCAN": 831.8, "LDA": 824.1, "PBE0": 830.8, "ωB97M-V": 832.7, "Hartree–Fock": 839.7, "ZBL": 887.9, "Kr–C": 691.5, "Molière": 950.4}, {"distance_Å": 0.9, "r²SCAN": 514.6, "LDA": 508.8, "PBE0": 514.1, "ωB97M-V": 515.5, "Hartree–Fock": 521.1, "MP2": 516.5, "CCSD(T)": 517.6, "ZBL": 550.0, "Kr–C": 414.3, "Molière": 563.4}, {"distance_Å": 1.0, "r²SCAN": 327.5, "LDA": 323.0, "PBE0": 327.4, "ωB97M-V": 328.5, "Hartree–Fock": 333.3, "MP2": 328.9, "CCSD(T)": 329.8, "ZBL": 349.9, "Kr–C": 253.2, "Molière": 338.1}, {"distance_Å": 1.1, "r²SCAN": 213.1, "LDA": 209.3, "PBE0": 213.2, "ωB97M-V": 214.0, "Hartree–Fock": 218.4, "MP2": 214.1, "CCSD(T)": 215.0, "ZBL": 228.0, "Kr–C": 157.0, "Molière": 205.0}, {"distance_Å": 1.2, "r²SCAN": 139.7, "LDA": 136.4, "PBE0": 139.9, "ωB97M-V": 140.6, "Hartree–Fock": 144.9, "MP2": 140.1, "CCSD(T)": 141.1, "ZBL": 151.7, "Kr–C": 98.41, "Molière": 125.3}, {"distance_Å": 1.3, "r²SCAN": 90.55, "LDA": 88.07, "PBE0": 90.79, "ωB97M-V": 91.47, "Hartree–Fock": 94.32, "MP2": 90.41, "CCSD(T)": 91.41, "ZBL": 102.9, "Kr–C": 62.23, "Molière": 77.16}, {"distance_Å": 1.4, "r²SCAN": 58.32, "LDA": 56.36, "PBE0": 58.6, "ωB97M-V": 59.12, "Hartree–Fock": 61.28, "MP2": 57.97, "CCSD(T)": 58.83, "ZBL": 71.03, "Kr–C": 39.63, "Molière": 47.78}, {"distance_Å": 1.5, "r²SCAN": 37.42, "LDA": 35.83, "PBE0": 37.72, "ωB97M-V": 38.13, "Hartree–Fock": 39.89, "MP2": 36.97, "CCSD(T)": 37.74, "ZBL": 49.8, "Kr–C": 25.39, "Molière": 29.74}, {"distance_Å": 1.6, "r²SCAN": 23.82, "LDA": 22.27, "PBE0": 24.14, "ωB97M-V": 24.47, "Hartree–Fock": 25.98, "MP2": 23.37, "CCSD(T)": 24.05, "ZBL": 35.41, "Kr–C": 16.34, "Molière": 18.6}, {"distance_Å": 1.8, "r²SCAN": 8.869, "LDA": 7.488, "PBE0": 9.198, "ωB97M-V": 9.395, "Hartree–Fock": 10.92, "MP2": 8.454, "CCSD(T)": 9.008, "ZBL": 18.56, "Kr–C": 6.851, "Molière": 7.352}, {"distance_Å": 2.0, "r²SCAN": 2.383, "LDA": 1.247, "PBE0": 2.69, "ωB97M-V": 2.804, "Hartree–Fock": 4.394, "MP2": 2.133, "CCSD(T)": 2.53, "ZBL": 10.11, "Kr–C": 2.91, "Molière": 2.943}, {"distance_Å": 2.2, "r²SCAN": -0.338, "LDA": -1.296, "PBE0": -0.076, "ωB97M-V": -0.024, "Hartree–Fock": 1.537, "MP2": -0.443, "CCSD(T)": -0.189, "ZBL": 5.663, "Kr–C": 1.248, "Molière": 1.19}, {"distance_Å": 2.4, "r²SCAN": -1.398, "LDA": -2.22, "PBE0": -1.186, "ωB97M-V": -1.174, "Hartree–Fock": 0.301, "MP2": -1.397, "CCSD(T)": -1.257, "ZBL": 3.241, "Kr–C": 0.54, "Molière": 0.485}], "closest_approach": {"about": "The turning point of a head-on collision with that energy in the centre-of-mass frame, by interpolating each method's energies.", "values": [{"energy_eV": 1, "distance_Å": {"r²SCAN": 2.079, "LDA": 2.013, "PBE0": 2.1, "ωB97M-V": 2.106, "Hartree–Fock": 2.262, "MP2": 2.066, "CCSD(T)": 2.09, "ZBL": 2.839, "Kr–C": 2.253, "Molière": 2.239}, "formulas'_errors_in_%_of_r²SCAN's_distance": {"ZBL": 36.5, "Kr–C": 8.3, "Molière": 7.7}, "of_the_methods_but_Hartree–Fock": {"spread_in_%_of_r²SCAN's_distance": 4.4, "against_ZBL": "all stop the atoms closer together"}}, {"energy_eV": 3, "distance_Å": {"r²SCAN": 1.971, "LDA": 1.923, "PBE0": 1.985, "ωB97M-V": 1.991, "Hartree–Fock": 2.079, "MP2": 1.959, "CCSD(T)": 1.978, "ZBL": 2.428, "Kr–C": 1.993, "Molière": 1.996}, "formulas'_errors_in_%_of_r²SCAN's_distance": {"ZBL": 23.2, "Kr–C": 1.1, "Molière": 1.2}, "of_the_methods_but_Hartree–Fock": {"spread_in_%_of_r²SCAN's_distance": 3.4, "against_ZBL": "all stop the atoms closer together"}}, {"energy_eV": 10, "distance_Å": {"r²SCAN": 1.777, "LDA": 1.751, "PBE0": 1.784, "ωB97M-V": 1.788, "Hartree–Fock": 1.82, "MP2": 1.769, "CCSD(T)": 1.78, "ZBL": 2.004, "Kr–C": 1.713, "Molière": 1.733}, "formulas'_errors_in_%_of_r²SCAN's_distance": {"ZBL": 12.7, "Kr–C": -3.6, "Molière": -2.5}, "of_the_methods_but_Hartree–Fock": {"spread_in_%_of_r²SCAN's_distance": 2.1, "against_ZBL": "all stop the atoms closer together"}}, {"energy_eV": 30, "distance_Å": {"r²SCAN": 1.549, "LDA": 1.538, "PBE0": 1.552, "ωB97M-V": 1.555, "Hartree–Fock": 1.567, "MP2": 1.546, "CCSD(T)": 1.551, "ZBL": 1.65, "Kr–C": 1.462, "Molière": 1.498}, "formulas'_errors_in_%_of_r²SCAN's_distance": {"ZBL": 6.5, "Kr–C": -5.6, "Molière": -3.3}, "of_the_methods_but_Hartree–Fock": {"spread_in_%_of_r²SCAN's_distance": 1.1, "against_ZBL": "all stop the atoms closer together"}}, {"energy_eV": 100, "distance_Å": {"r²SCAN": 1.277, "LDA": 1.271, "PBE0": 1.278, "ωB97M-V": 1.279, "Hartree–Fock": 1.286, "MP2": 1.277, "CCSD(T)": 1.279, "ZBL": 1.308, "Kr–C": 1.197, "Molière": 1.246}, "formulas'_errors_in_%_of_r²SCAN's_distance": {"ZBL": 2.4, "Kr–C": -6.3, "Molière": -2.4}, "of_the_methods_but_Hartree–Fock": {"spread_in_%_of_r²SCAN's_distance": 0.6, "against_ZBL": "all stop the atoms closer together"}}, {"energy_eV": 300, "distance_Å": {"r²SCAN": 1.02, "LDA": 1.017, "PBE0": 1.02, "ωB97M-V": 1.021, "Hartree–Fock": 1.024, "MP2": 1.021, "CCSD(T)": 1.022, "ZBL": 1.035, "Kr–C": 0.965, "Molière": 1.024}, "formulas'_errors_in_%_of_r²SCAN's_distance": {"ZBL": 1.5, "Kr–C": -5.4, "Molière": 0.4}, "of_the_methods_but_Hartree–Fock": {"spread_in_%_of_r²SCAN's_distance": 0.5, "against_ZBL": "all stop the atoms closer together"}}, {"energy_eV": 1000, "distance_Å": {"r²SCAN": 0.764, "LDA": 0.762, "PBE0": 0.764, "ωB97M-V": 0.764, "Hartree–Fock": 0.765, "ZBL": 0.776, "Kr–C": 0.731, "Molière": 0.79}, "formulas'_errors_in_%_of_r²SCAN's_distance": {"ZBL": 1.6, "Kr–C": -4.3, "Molière": 3.5}, "of_the_methods_but_Hartree–Fock": {"spread_in_%_of_r²SCAN's_distance": 0.2, "against_ZBL": "all stop the atoms closer together"}}, {"energy_eV": 3000, "distance_Å": {"r²SCAN": 0.561, "LDA": 0.56, "PBE0": 0.561, "ωB97M-V": 0.561, "Hartree–Fock": 0.562, "ZBL": 0.573, "Kr–C": 0.543, "Molière": 0.591}, "formulas'_errors_in_%_of_r²SCAN's_distance": {"ZBL": 2.1, "Kr–C": -3.2, "Molière": 5.4}, "of_the_methods_but_Hartree–Fock": {"spread_in_%_of_r²SCAN's_distance": 0.1, "against_ZBL": "all stop the atoms closer together"}}]}, "momentum_transfer_cross_section": {"about": "The classical scattering integral of 1 − cos θ over the impact area, at that energy in the centre-of-mass frame, by our own quadrature. A calculated curve counts only where it's positive, so the pair's attraction is left out. The nuclear stopping is the energy that the moving atom loses to one at rest, integrated over the impact area, and so is that area times half its loss in a head-on collision. It's for the elements' mean masses, and leaves out electronic stopping.", "values": [{"energy_eV": 100, "area_Å²": {"r²SCAN": 5.8, "LDA": 5.75, "PBE0": 5.81, "ωB97M-V": 5.83, "Hartree–Fock": 5.87, "MP2": 5.8, "CCSD(T)": 5.82, "ZBL": 6.16, "Kr–C": 5.07, "Molière": 5.43}, "formulas'_errors_in_%_of_r²SCAN's_area": {"ZBL": 6.1, "Kr–C": -12.7, "Molière": -6.4}, "nuclear_stopping": {"Ag on Pb": {"energy_in_the_laboratory_eV": 152, "eV_Å²": {"r²SCAN": 397.0, "ZBL": 422.0}}, "Pb on Ag": {"energy_in_the_laboratory_eV": 292, "eV_Å²": {"r²SCAN": 763.0, "ZBL": 810.0}}}}, {"energy_eV": 300, "area_Å²": {"r²SCAN": 3.84, "LDA": 3.81, "PBE0": 3.84, "ωB97M-V": 3.84, "Hartree–Fock": 3.87, "MP2": 3.85, "CCSD(T)": 3.85, "ZBL": 3.92, "Kr–C": 3.38, "Molière": 3.75}, "formulas'_errors_in_%_of_r²SCAN's_area": {"ZBL": 2.2, "Kr–C": -12.0, "Molière": -2.3}, "nuclear_stopping": {"Ag on Pb": {"energy_in_the_laboratory_eV": 456, "eV_Å²": {"r²SCAN": 788.0, "ZBL": 806.0}}, "Pb on Ag": {"energy_in_the_laboratory_eV": 876, "eV_Å²": {"r²SCAN": 1510.0, "ZBL": 1550.0}}}}, {"energy_eV": 1000, "area_Å²": {"r²SCAN": 2.21, "LDA": 2.2, "PBE0": 2.2, "ωB97M-V": 2.21, "Hartree–Fock": 2.22, "ZBL": 2.27, "Kr–C": 2.0, "Molière": 2.31}, "formulas'_errors_in_%_of_r²SCAN's_area": {"ZBL": 2.7, "Kr–C": -9.2, "Molière": 4.9}, "nuclear_stopping": {"Ag on Pb": {"energy_in_the_laboratory_eV": 1521, "eV_Å²": {"r²SCAN": 1510.0, "ZBL": 1550.0}}, "Pb on Ag": {"energy_in_the_laboratory_eV": 2921, "eV_Å²": {"r²SCAN": 2900.0, "ZBL": 2980.0}}}}, {"energy_eV": 3000, "area_Å²": {"r²SCAN": 1.24, "LDA": 1.24, "PBE0": 1.24, "ωB97M-V": 1.24, "Hartree–Fock": 1.24, "ZBL": 1.28, "Kr–C": 1.14, "Molière": 1.36}, "formulas'_errors_in_%_of_r²SCAN's_area": {"ZBL": 3.2, "Kr–C": -7.7, "Molière": 9.4}, "nuclear_stopping": {"Ag on Pb": {"energy_in_the_laboratory_eV": 4562, "eV_Å²": {"r²SCAN": 2550.0, "ZBL": 2630.0}}, "Pb on Ag": {"energy_in_the_laboratory_eV": 8763, "eV_Å²": {"r²SCAN": 4890.0, "ZBL": 5050.0}}}}]}, "electronic_states": {"about": "In r²SCAN. The screening is the energy as a share of the bare nuclei's repulsion. The spin is the excess of electrons with one spin over those with the other, or 2S. Where S² is well over S(S + 1), the determinant mixes several spin states, and its spin needn't be the true ground state's. Other methods' spins are given where their lowest configuration's differs. A dipole is positive if the second atom's end is. The next configuration's energy is over the lowest's, and is given only where one that was run lies within 1 eV. It has to differ in its numbers of σ, π, δ or φ electrons, or of doubly filled orbitals.", "values": [{"distance_Å": 0.4, "screening": 0.0612, "electrons": "45 σ, 52 π, 24 δ, 8 φ", "spin": 1, "S²": 0.76, "highest_filled_level_eV": -3.2, "dipole_D": 1.23, "starts_tried": 8}, {"distance_Å": 0.45, "screening": 0.0482, "electrons": "45 σ, 52 π, 24 δ, 8 φ", "spin": 1, "S²": 0.75, "highest_filled_level_eV": -5.46, "dipole_D": -0.46, "starts_tried": 8}, {"distance_Å": 0.5, "screening": 0.0387, "electrons": "45 σ, 52 π, 24 δ, 8 φ", "spin": 1, "S²": 0.76, "highest_filled_level_eV": -5.52, "dipole_D": -0.74, "starts_tried": 20}, {"distance_Å": 0.6, "screening": 0.0261, "electrons": "46 σ, 53 π, 24 δ, 6 φ", "spin": 1, "S²": 1.73, "highest_filled_level_eV": -2.43, "dipole_D": 2.2, "spin_in_other_methods": {"PBE0": 3, "ωB97M-V": 3, "Hartree–Fock": 3}, "next_configuration_eV": 0.14, "starts_tried": 22}, {"distance_Å": 0.7, "screening": 0.0176, "electrons": "46 σ, 55 π, 24 δ, 4 φ", "spin": 1, "S²": 0.76, "highest_filled_level_eV": -3.17, "dipole_D": 1.41, "starts_tried": 19}, {"distance_Å": 0.8, "screening": 0.012, "electrons": "46 σ, 55 π, 24 δ, 4 φ", "spin": 1, "S²": 0.75, "highest_filled_level_eV": -4.32, "dipole_D": 1.09, "starts_tried": 8}, {"distance_Å": 0.9, "screening": 0.00835, "electrons": "46 σ, 55 π, 24 δ, 4 φ", "spin": 1, "S²": 0.75, "highest_filled_level_eV": -6.42, "dipole_D": 1.52, "next_configuration_eV": 0.3, "starts_tried": 6}, {"distance_Å": 1.0, "screening": 0.0059, "electrons": "45 σ, 56 π, 24 δ, 4 φ", "spin": 1, "S²": 0.76, "highest_filled_level_eV": -6.77, "dipole_D": -0.04, "next_configuration_eV": 0.9, "starts_tried": 7}, {"distance_Å": 1.1, "screening": 0.00422, "electrons": "46 σ, 55 π, 24 δ, 4 φ", "spin": 1, "S²": 0.76, "highest_filled_level_eV": -5.84, "dipole_D": 1.77, "next_configuration_eV": 0.32, "starts_tried": 10}, {"distance_Å": 1.2, "screening": 0.00302, "electrons": "46 σ, 55 π, 24 δ, 4 φ", "spin": 1, "S²": 0.76, "highest_filled_level_eV": -4.75, "dipole_D": 0.44, "next_configuration_eV": 0.46, "starts_tried": 13}, {"distance_Å": 1.3, "screening": 0.00212, "electrons": "47 σ, 54 π, 24 δ, 4 φ", "spin": 3, "S²": 3.76, "highest_filled_level_eV": -4.94, "dipole_D": 0.64, "next_configuration_eV": 0.86, "starts_tried": 13}, {"distance_Å": 1.4, "screening": 0.00147, "electrons": "47 σ, 54 π, 24 δ, 4 φ", "spin": 3, "S²": 3.76, "highest_filled_level_eV": -5.2, "dipole_D": 0.48, "starts_tried": 11}, {"distance_Å": 1.5, "screening": 0.00101, "electrons": "47 σ, 54 π, 24 δ, 4 φ", "spin": 3, "S²": 3.76, "highest_filled_level_eV": -4.93, "dipole_D": 0.24, "next_configuration_eV": 0.62, "starts_tried": 12}, {"distance_Å": 1.6, "screening": 0.000687, "electrons": "47 σ, 54 π, 24 δ, 4 φ", "spin": 3, "S²": 3.76, "highest_filled_level_eV": -4.75, "dipole_D": -0.07, "spin_in_other_methods": {"LDA": 1}, "next_configuration_eV": 0.21, "starts_tried": 13}, {"distance_Å": 1.8, "screening": 0.000288, "electrons": "48 σ, 53 π, 24 δ, 4 φ", "spin": 1, "S²": 0.75, "highest_filled_level_eV": -4.34, "dipole_D": 0.14, "spin_in_other_methods": {"Hartree–Fock": 3}, "next_configuration_eV": 0.31, "starts_tried": 13}, {"distance_Å": 2.0, "screening": 8.59e-05, "electrons": "48 σ, 53 π, 24 δ, 4 φ", "spin": 1, "S²": 0.75, "highest_filled_level_eV": -4.2, "dipole_D": -0.09, "spin_in_other_methods": {"Hartree–Fock": 3}, "next_configuration_eV": 0.59, "starts_tried": 12}, {"distance_Å": 2.2, "screening": -1.34e-05, "electrons": "48 σ, 53 π, 24 δ, 4 φ", "spin": 1, "S²": 0.75, "highest_filled_level_eV": -4.13, "dipole_D": -0.15, "spin_in_other_methods": {"Hartree–Fock": 3}, "next_configuration_eV": 0.74, "starts_tried": 12}, {"distance_Å": 2.4, "screening": -6.05e-05, "electrons": "48 σ, 53 π, 24 δ, 4 φ", "spin": 1, "S²": 0.76, "highest_filled_level_eV": -4.1, "dipole_D": -0.08, "spin_in_other_methods": {"Hartree–Fock": 3}, "next_configuration_eV": 0.82, "starts_tried": 12}]}, "convergence_with_the_basis": [{"distance_Å": 0.6, "r²SCAN_eV": {"double_zeta": 2441.5, "triple_zeta": 2411.5, "quadruple_zeta": 2399.2}, "triple_over_quadruple_in_%": 0.5}, {"distance_Å": 1.0, "r²SCAN_eV": {"double_zeta": 334.6, "triple_zeta": 327.5, "quadruple_zeta": 325.7}, "triple_over_quadruple_in_%": 0.6}, {"distance_Å": 1.6, "r²SCAN_eV": {"double_zeta": 24.29, "triple_zeta": 23.82, "quadruple_zeta": 23.72}, "triple_over_quadruple_in_%": 0.4}, {"distance_Å": 2.0, "r²SCAN_eV": {"double_zeta": 2.473, "triple_zeta": 2.383, "quadruple_zeta": 2.353}, "triple_over_quadruple_in_%": 1.3}], "against_VASP": {"about": "How close VASP's PAW files can come. These are other runs than those above: r²SCAN without spin and with Fermi smearing of 0.3 eV, for the pair and its atoms, so that both codes treat spin and occupations alike. The values are free energies. VASP had its PBE-made files, a cubic box of 11 Å and the stated cutoff. Its error is against PySCF with all electrons, and includes those of its frozen cores, its overlapping spheres, its cutoff and its box, and that of PySCF's basis. The box's reached 3.5% in tests with Cs, at 3 eV. VASP's error is given as a percentage only where the all-electron repulsion is over 3 eV. A null is a run that didn't converge or finish, as VASP's may not where its spheres overlap far.", "values": [{"distance_Å": 1.1, "all_electrons_eV": 212.9, "VASP_eV": {"Ag and Pb at 400 eV": 37.04, "Ag_pv and Pb_d at 400 eV": 121.6, "Ag_sv_GW and Pb_sv_GW at 900 eV": 229.7}, "error_in_%": {"Ag and Pb at 400 eV": -82.6, "Ag_pv and Pb_d at 400 eV": -42.9, "Ag_sv_GW and Pb_sv_GW at 900 eV": 7.9}}, {"distance_Å": 1.2, "all_electrons_eV": 139.5, "VASP_eV": {"Ag and Pb at 400 eV": 25.66, "Ag_pv and Pb_d at 400 eV": 81.49, "Ag_sv_GW and Pb_sv_GW at 900 eV": 144.2}, "error_in_%": {"Ag and Pb at 400 eV": -81.6, "Ag_pv and Pb_d at 400 eV": -41.6, "Ag_sv_GW and Pb_sv_GW at 900 eV": 3.4}}, {"distance_Å": 1.3, "all_electrons_eV": 90.84, "VASP_eV": {"Ag and Pb at 400 eV": 18.71, "Ag_pv and Pb_d at 400 eV": 57.14, "Ag_sv_GW and Pb_sv_GW at 900 eV": 91.95}, "error_in_%": {"Ag and Pb at 400 eV": -79.4, "Ag_pv and Pb_d at 400 eV": -37.1, "Ag_sv_GW and Pb_sv_GW at 900 eV": 1.2}}, {"distance_Å": 1.4, "all_electrons_eV": 58.7, "VASP_eV": {"Ag and Pb at 400 eV": 14.38, "Ag_pv and Pb_d at 400 eV": 41.15, "Ag_sv_GW and Pb_sv_GW at 900 eV": 59.22}, "error_in_%": {"Ag and Pb at 400 eV": -75.5, "Ag_pv and Pb_d at 400 eV": -29.9, "Ag_sv_GW and Pb_sv_GW at 900 eV": 0.9}}, {"distance_Å": 1.5, "all_electrons_eV": 37.61, "VASP_eV": {"Ag and Pb at 400 eV": 11.41, "Ag_pv and Pb_d at 400 eV": 29.59, "Ag_sv_GW and Pb_sv_GW at 900 eV": 37.92}, "error_in_%": {"Ag and Pb at 400 eV": -69.7, "Ag_pv and Pb_d at 400 eV": -21.3, "Ag_sv_GW and Pb_sv_GW at 900 eV": 0.8}}, {"distance_Å": 1.6, "all_electrons_eV": 23.74, "VASP_eV": {"Ag and Pb at 400 eV": 8.954, "Ag_pv and Pb_d at 400 eV": 20.68, "Ag_sv_GW and Pb_sv_GW at 900 eV": 23.92}, "error_in_%": {"Ag and Pb at 400 eV": -62.3, "Ag_pv and Pb_d at 400 eV": -12.9, "Ag_sv_GW and Pb_sv_GW at 900 eV": 0.7}}, {"distance_Å": 1.8, "all_electrons_eV": 8.655, "VASP_eV": {"Ag and Pb at 400 eV": 4.554, "Ag_pv and Pb_d at 400 eV": 8.559, "Ag_sv_GW and Pb_sv_GW at 900 eV": 8.71}, "error_in_%": {"Ag and Pb at 400 eV": -47.4, "Ag_pv and Pb_d at 400 eV": -1.1, "Ag_sv_GW and Pb_sv_GW at 900 eV": 0.6}}, {"distance_Å": 2.0, "all_electrons_eV": 2.189, "VASP_eV": {"Ag and Pb at 400 eV": 1.222, "Ag_pv and Pb_d at 400 eV": 2.269, "Ag_sv_GW and Pb_sv_GW at 900 eV": 2.199}}, {"distance_Å": 2.2, "all_electrons_eV": -0.514, "VASP_eV": {"Ag and Pb at 400 eV": -0.735, "Ag_pv and Pb_d at 400 eV": -0.487, "Ag_sv_GW and Pb_sv_GW at 900 eV": -0.515}}, {"distance_Å": 2.4, "all_electrons_eV": -1.554, "VASP_eV": {"Ag and Pb at 400 eV": -1.624, "Ag_pv and Pb_d at 400 eV": -1.547, "Ag_sv_GW and Pb_sv_GW at 900 eV": -1.555}}]}, "run_times": ["a free atom's levels in PySCF, in r²SCAN and then Hartree–Fock, to choose its frozen core, 2 runs (1 atoms): 4 to 9 s each on 16 vCPUs (AMD EPYC).", "all-electron runs of a free atom in PySCF: a search of its configurations in r²SCAN, and then LDA, PBE0, ωB97M-V, Hartree–Fock, MP2 and CCSD(T), 2 runs (1 atoms): 29 to 84 s each on 16 vCPUs (AMD EPYC).", "all-electron runs of the pair at each distance in PySCF: a search of its configurations in r²SCAN, and then LDA, PBE0, ωB97M-V, Hartree–Fock, MP2 and CCSD(T) (2 atoms): 6,584 s on 32 vCPUs (AMD EPYC).", "a search of the pair's configurations, in all-electron Hartree–Fock in PySCF (2 atoms): 1,881 s on 32 vCPUs (AMD EPYC).", "all-electron runs of a free atom in PySCF, from each high-spin filling of its s and d orbitals: r²SCAN, LDA, PBE0, ωB97M-V, Hartree–Fock, MP2 and CCSD(T) (1 atoms): 32 s on 16 vCPUs (Intel Xeon).", "all-electron r²SCAN single points without spin in PySCF, of the pair and its atoms (2 atoms): 411 s on 16 vCPUs (Intel Xeon)."]}